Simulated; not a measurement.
{"formula": "ZnTaO3", "space_group": "P-1", "property": "vacancy", "of": {"defect": "Ta vacancy", "charge": 0}, "method": {"name": "r²SCAN supercell, relaxed in a fixed cell", "program": "dft", "known_error": "In 25 pure metals the vacancy's energy was 0.3 eV from the measured one on average and up to 1.1 eV off, and five vacancies other than O's in compounds with a gap were 0.2 to 1.1 eV too low; no alloy or metallic compound was checked, and of magnetic compounds only two oxides, whose O vacancies were 0.3 and 0.9 eV too high."}, "notes": ["Only the neutral defect was calculated, though in a crystal with a gap a charged one may cost less.", "The values leave out spin–orbit coupling.", "The remaining notes are on the crystal's structure and ground state.", "The gap of an oxide of Zn, Cd, In or tetravalent Sn in r²SCAN is often half the real one."], "caution": "Some of these results are doubtful; see the notes after them.", "structure": {"cell": {"a": 3.841, "b": 3.895, "c": 9.362, "alpha": 89.49, "beta": 78.11, "gamma": 87.16}, "sites": [["Zn", "2i", 0.223, 0.2854, 0.0046], ["Ta", "2i", 0.3246, 0.9655, 0.3519], ["O", "2i", 0.2027, 0.0055, 0.5926], ["O", "2i", 0.3285, 0.4876, 0.3537], ["O", "2i", 0.4244, 0.9919, 0.1449]], "relaxed_in": "r²SCAN", "starting_structure": "a calculated one from the Alexandria database"}, "values": {"formation_energy_with_its_atom_put_in_its_element_eV": null, "element_as": null, "change_of_net_moment_muB": null}, "ground_state": {"method": "r²SCAN", "program": "dft", "energy_above_hull_meV_per_atom": 122, "magnetic_order": "none"}, "notes_on_the_results": {"notes": ["Another defect let the crystal relax to a form that is 9 meV per atom lower, so the crystal is unstable at 0 K, and these numbers are for the undistorted form.", "Its energy isn't settled. Of the 36 atoms over 5.0 Å away, it moves 11 by more than the 0.5 Å that is allowed. The largest such move is Zn's 1.88 Å, so the supercell may be too small for it, or the crystal unstable. With the atom put back, the supercell doesn't return to the crystal's state, but stays 0.46 eV above it. In a supercell of 80 atoms that repeats every 10.8 Å, the calculation gave 6.19 eV for the vacancy, against bcc Ta (space group Im-3m). Relaxed again without the vacancy, the supercell stays 0.46 eV above the undistorted crystal, so the vacancy is set against the undistorted one, with only 0.05 eV taken off for that. The cell's net moment changed by 1.00 μB. A lone vacancy's energy in this crystal may be very different, so nothing here counts as a value. A learned potential (PET-OMat) finds the crystal itself ready to distort, which may be its own error, so DFT started from the undistorted crystal. There was no general search for other minima, and one may be lower. Ten further starting structures for DFT had a new bond or two between the vacancy's anions, or one anion moved into the empty site. Those gave no clearly lower form."]}, "run_times": {"this_property": ["The learned potential PET-OMat, relaxations of a supercell with a vacancy (79 atoms, 1 defect position): 2.5 min on 16 vCPUs (Intel Xeon).", "r²SCAN relaxation in a fixed cell, 15 runs (8 k-points): from 63 s (79 atoms, spin-polarised, 7 steps) to 7.0 min (79 atoms, 23 steps) on 16 vCPUs, summing to 52 min.", "r²SCAN relaxation in a fixed cell, 7 runs (79 atoms, 8 k-points): from 6 s (spin-polarised, 5 steps) to 19 s (spin-polarised, 34 steps) on one H100 GPU, summing to 71 s.", "r²SCAN single point, 5 runs (79 atoms, 8 k-points, spin-polarised): 5 s each on one H100 GPU, summing to 24 s.", "r²SCAN single point, 13 runs: from 27 s to 2.3 min (both of those: 79 atoms, 8 k-points, spin-polarised) on 16 vCPUs, summing to 12 min.", "r²SCAN single point, 8 runs: from 5 s (10 atoms, 64 k-points) to 5.9 min (79 atoms, 8 k-points, spin-polarised) on 4 vCPUs, summing to 22 min.", "Together these used 19 vCPU-hours and 95 s of an H100.", "Its runs, timed or not, include those on the perfect crystal, but not any shared ones behind its element's energy."]}}